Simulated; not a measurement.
{"formula": "Fr2LiCeBr6", "space_group": "Fm-3m", "property": "band gap", "method": {"name": "HSE06, without phonons or spin–orbit coupling", "program": "dft", "known_error": "We have no test on such magnets, and in our tests on 44 magnetic insulators of 3d metals HSE06 missed the measured gap by 0.7 eV on average."}, "notes": ["Spin–orbit coupling, which is left out, splits a partly filled f shell, and may change this gap markedly.", "The remaining notes are on the crystal's structure and ground state.", "Nearly all the compounds of Fr from which the hull is built are copies of like elements' compounds, so a missing competing phase is likelier than usual.", "r²SCAN+U can choose the wrong magnetic order, or give one to a crystal that really has none."], "caution": "The crystal's structure or ground state is in some doubt; see the notes after the results.", "values": {"band_gap_eV": 4.8, "gap_type": "direct", "valence_top_at": "L", "conduction_bottom_at": "L", "least_direct_gap_eV": 4.8, "band_gap_with_spin_orbit_eV": null, "sizes_of_the_largest_moments_within_atomic_spheres_μB": {"Ce": 0.99}}, "structure": {"cell": {"a": 11.332}, "sites": [["Fr", "8c", 0.25, 0.25, 0.25], ["Li", "4a", 0, 0, 0], ["Ce", "4b", 0.5, 0.5, 0.5], ["Br", "24e", 0.244, 0, 0]], "relaxed_in": "r²SCAN+U (U = 1 eV on Ce)", "starting_structure": "a guess, made by putting other elements into another crystal's structure, with its cell estimated from like compounds, by learned potentials and a fit to DFT's volumes"}, "ground_state": {"method": "r²SCAN+U", "program": "dft", "energy_above_hull_meV_per_atom": 0, "band_gap_eV": 2.12, "band_gap_with_spin_orbit_eV": 2.05, "magnetic_order": "ferromagnetic", "kind_of_order_is_decided_in_this_method": false}, "notes_on_the_results": {"notes": ["Both edges belong to the majority spin.", "The valence bands are as high at W, to within 0.01 eV.", "HSE06 with spin–orbit coupling isn't set up here for magnets. The change that the coupling makes in r²SCAN+U would leave a gap of 4.74 eV, but what it does to this partly filled shell there needn't hold in HSE06.", "The remaining notes are on the crystal's structure and ground state.", "The magnetic order is undecided, since the lowest states are too close to rank with confidence. The spins lie 8.0 Å or more apart and hardly couple, so they would be paramagnetic at all but the lowest temperatures."]}, "run_times": {"this_property": ["HSE06 single point with band energies (10 atoms, 3×3×3 k-mesh, bands at 4 k-points, spin-polarised): 3.6 min on 32 vCPUs (Intel Xeon)."]}}